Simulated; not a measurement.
{"series": "Al0.75Sc0.25N with 3 Si on cation sites and 1 cation vacancy, in a cell of 48 formula units, as a film", "what_changes": "the strain", "about": "These values are gathered from the members' own records, and the series may have further members that aren't given here. A pair of members is compared in the methods that have both. The methods disagree on it if two put it in opposite orders, each by more than any stated margin, and it's otherwise too close to tell if one is within that margin. Signs are counted likewise. A percentage is null where the mean size is within the margin. Agreement between methods doesn't show that they're right.", "quantities": [{"quantity": "the wurtzite phase's gap, in eV", "methods_and_checks": ["DFT, from structures that the learned potential PET-MAD proposed. Each semilocal functional has its own relaxations, and any other method is a single point on those of r²SCAN+rVV10. A film is a bulk cell, strained from its own composition's stress-free wurtzite phase. The gap counts a defect's level. The nearest checks against measurements follow. The HSE06 gap, against AlScN, AlBN, AlYN and ZnMgO films: 12% off on 13 values (mark 10%); the changes are 39% off; 7 of 8 go the right way. This missed our marks."], "members": [{"member": "-3%", "r²SCAN+rVV10": 3.05, "r²SCAN": 3.07, "PBEsol": 2.63, "LDA": 2.62, "HSE06": 3.86}, {"member": "-2%", "r²SCAN+rVV10": 3.12, "r²SCAN": 3.14, "PBEsol": 2.7, "LDA": 2.7, "HSE06": 3.94}, {"member": "-1%", "r²SCAN+rVV10": 3.17, "r²SCAN": 3.19, "PBEsol": 2.75, "LDA": 2.73, "HSE06": 4.01}, {"member": "0%", "r²SCAN+rVV10": 3.13, "r²SCAN": 3.15, "PBEsol": 2.72, "LDA": 2.69, "HSE06": 4.0}, {"member": "1%", "r²SCAN+rVV10": 3.09, "r²SCAN": 3.11, "PBEsol": 2.69, "LDA": 2.66, "HSE06": 3.97}, {"member": "2%", "r²SCAN+rVV10": 3.05, "r²SCAN": 3.07, "PBEsol": 2.64, "LDA": 2.61, "HSE06": 3.93}, {"member": "3%", "r²SCAN+rVV10": 3.0, "r²SCAN": 3.02, "PBEsol": 2.54, "LDA": 2.47, "HSE06": 3.89}], "agreement": {"margin": 0.03, "all methods": {"on_each_member's_sign": {"agree": 7, "disagree": 0}, "on_each_pair's_order": {"agree": 13, "disagree": 0, "too_close_to_tell": 8}}, "r²SCAN against r²SCAN+rVV10": {"on_each_member's_sign": {"agree": 7, "disagree": 0}, "on_each_pair's_order": {"agree": 18, "disagree": 0, "too_close_to_tell": 3}, "mean_difference": 0.02, "mean_absolute_difference_as_percent_of_the_mean_size": 0.6, "mean_absolute_difference_in_changes_between_members_as_percent_of_their_mean_size": 0.0}, "PBEsol against r²SCAN+rVV10": {"on_each_member's_sign": {"agree": 7, "disagree": 0}, "on_each_pair's_order": {"agree": 16, "disagree": 0, "too_close_to_tell": 5}, "mean_difference": -0.42, "mean_absolute_difference_as_percent_of_the_mean_size": 13.6, "mean_absolute_difference_in_changes_between_members_as_percent_of_their_mean_size": 28.4}, "LDA against r²SCAN+rVV10": {"on_each_member's_sign": {"agree": 7, "disagree": 0}, "on_each_pair's_order": {"agree": 16, "disagree": 0, "too_close_to_tell": 5}, "mean_difference": -0.447, "mean_absolute_difference_as_percent_of_the_mean_size": 14.5, "mean_absolute_difference_in_changes_between_members_as_percent_of_their_mean_size": 48.6}, "HSE06 against r²SCAN+rVV10": {"on_each_member's_sign": {"agree": 7, "disagree": 0}, "on_each_pair's_order": {"agree": 14, "disagree": 0, "too_close_to_tell": 7}, "mean_difference": 0.856, "mean_absolute_difference_as_percent_of_the_mean_size": 27.7, "mean_absolute_difference_in_changes_between_members_as_percent_of_their_mean_size": 54.1}}}, {"quantity": "the barrier to uniform reversal by the layered hexagonal structure, in meV per formula unit", "methods_and_checks": ["DFT, from structures that the learned potential PET-MAD proposed. Each semilocal functional has its own relaxations, and any other method is a single point on those of r²SCAN+rVV10. A film is a bulk cell, strained from its own composition's stress-free wurtzite phase. A barrier is its top over the starting state, so it leaves out the larger climb from any lower structure on the way. Barriers have no measured values. The nearest checks against measurements follow, for r²SCAN+rVV10. The steepest slope of a uniform reversal's energy against its polarisation, in stress-free cells, against alloy films' coercive fields: 4.0 times as large on 9 values (mark 50%). This missed our marks. In clamped AlScN it's 6 times. Films switch by nuclei and moving walls. That slope's relative changes, against those of coercive fields: the changes are 39% off; 12 of 14 go the right way. This met our marks."], "members": [{"member": "-3%", "r²SCAN+rVV10": 492.9, "r²SCAN": 496.5, "PBEsol": 452.0, "LDA": 458.9, "HSE06": 490.2}, {"member": "-2%", "r²SCAN+rVV10": 419.2, "r²SCAN": 425.0, "PBEsol": 377.3, "LDA": 380.6, "HSE06": 417.3}, {"member": "-1%", "r²SCAN+rVV10": 349.7, "r²SCAN": 357.2, "PBEsol": 308.1, "LDA": 308.4, "HSE06": 348.6}, {"member": "0%", "r²SCAN+rVV10": 285.3, "r²SCAN": 294.0, "PBEsol": 244.7, "LDA": 242.3, "HSE06": 284.9}, {"member": "1%", "r²SCAN+rVV10": 225.9, "r²SCAN": 235.5, "PBEsol": 186.8, "LDA": 182.2, "HSE06": 226.0}, {"member": "2%", "r²SCAN+rVV10": 171.2, "r²SCAN": 181.3, "PBEsol": 134.2, "LDA": 127.9, "HSE06": 171.7}, {"member": "3%", "r²SCAN+rVV10": 121.0, "r²SCAN": 131.1, "PBEsol": 86.7, "LDA": 79.4, "HSE06": 121.7}], "agreement": {"margin": 2.0, "all methods": {"on_each_member's_sign": {"agree": 7, "disagree": 0}, "on_each_pair's_order": {"agree": 21, "disagree": 0}}, "r²SCAN against r²SCAN+rVV10": {"on_each_member's_sign": {"agree": 7, "disagree": 0}, "on_each_pair's_order": {"agree": 21, "disagree": 0}, "mean_difference": 7.91, "mean_absolute_difference_as_percent_of_the_mean_size": 2.7, "mean_absolute_difference_in_changes_between_members_as_percent_of_their_mean_size": 1.7}, "PBEsol against r²SCAN+rVV10": {"on_each_member's_sign": {"agree": 7, "disagree": 0}, "on_each_pair's_order": {"agree": 21, "disagree": 0}, "mean_difference": -39.3, "mean_absolute_difference_as_percent_of_the_mean_size": 13.3, "mean_absolute_difference_in_changes_between_members_as_percent_of_their_mean_size": 1.9}, "LDA against r²SCAN+rVV10": {"on_each_member's_sign": {"agree": 7, "disagree": 0}, "on_each_pair's_order": {"agree": 21, "disagree": 0}, "mean_difference": -40.8, "mean_absolute_difference_as_percent_of_the_mean_size": 13.8, "mean_absolute_difference_in_changes_between_members_as_percent_of_their_mean_size": 2.3}, "HSE06 against r²SCAN+rVV10": {"on_each_member's_sign": {"agree": 7, "disagree": 0}, "on_each_pair's_order": {"agree": 21, "disagree": 0}, "mean_difference": -0.686, "mean_absolute_difference_as_percent_of_the_mean_size": 0.4, "mean_absolute_difference_in_changes_between_members_as_percent_of_their_mean_size": 0.9}}}, {"quantity": "the barrier on the lowest free path found, in meV per formula unit", "methods_and_checks": ["DFT, from structures that the learned potential PET-MAD proposed. Each semilocal functional has its own relaxations, and any other method is a single point on those of r²SCAN+rVV10. A film is a bulk cell, strained from its own composition's stress-free wurtzite phase. A barrier is its top over the starting state, so it leaves out the larger climb from any lower structure on the way. On a free path the rows of atoms needn't reverse in step, so its barrier depends on the cell's size. The main method is r²SCAN+rVV10. The other methods have only the saddle that is highest in the main one. Barriers have no measured values. The nearest checks against measurements follow, for r²SCAN+rVV10. The steepest slope of a uniform reversal's energy against its polarisation, in stress-free cells, against alloy films' coercive fields: 4.0 times as large on 9 values (mark 50%). This missed our marks. In clamped AlScN it's 6 times. Films switch by nuclei and moving walls. That slope's relative changes, against those of coercive fields: the changes are 39% off; 12 of 14 go the right way. This met our marks."], "members": [{"member": "-3%", "r²SCAN+rVV10": 66.8, "r²SCAN": 60.9, "PBEsol": 67.3, "LDA": 72.0, "HSE06": 60.2}, {"member": "-2%", "r²SCAN+rVV10": 73.6, "r²SCAN": 70.3, "PBEsol": 70.5, "LDA": 74.1, "HSE06": 69.4}, {"member": "-1%", "r²SCAN+rVV10": 72.0, "r²SCAN": 68.0, "PBEsol": 70.7, "LDA": 74.3, "HSE06": 68.0}, {"member": "0%", "r²SCAN+rVV10": 71.2, "r²SCAN": 69.5, "PBEsol": 67.3, "LDA": 69.3, "HSE06": 68.7}, {"member": "1%", "r²SCAN+rVV10": 63.4, "r²SCAN": 61.9, "PBEsol": 59.9, "LDA": 61.5, "HSE06": 61.3}, {"member": "2%", "r²SCAN+rVV10": 56.8, "r²SCAN": 56.0, "PBEsol": 52.5, "LDA": 53.2, "HSE06": 55.2}, {"member": "3%", "r²SCAN+rVV10": 49.0, "r²SCAN": 49.1, "PBEsol": 43.6, "LDA": 43.4, "HSE06": 47.8}], "agreement": {"margin": 2.0, "all methods": {"on_each_member's_sign": {"agree": 7, "disagree": 0}, "on_each_pair's_order": {"agree": 16, "disagree": 1, "too_close_to_tell": 4}}, "r²SCAN against r²SCAN+rVV10": {"on_each_member's_sign": {"agree": 7, "disagree": 0}, "on_each_pair's_order": {"agree": 17, "disagree": 0, "too_close_to_tell": 4}, "mean_difference": -2.44, "mean_absolute_difference_as_percent_of_the_mean_size": 3.8, "mean_absolute_difference_in_changes_between_members_as_percent_of_their_mean_size": 23.4}, "PBEsol against r²SCAN+rVV10": {"on_each_member's_sign": {"agree": 7, "disagree": 0}, "on_each_pair's_order": {"agree": 18, "disagree": 0, "too_close_to_tell": 3}, "mean_difference": -3.0, "mean_absolute_difference_as_percent_of_the_mean_size": 4.9, "mean_absolute_difference_in_changes_between_members_as_percent_of_their_mean_size": 21.9}, "LDA against r²SCAN+rVV10": {"on_each_member's_sign": {"agree": 7, "disagree": 0}, "on_each_pair's_order": {"agree": 18, "disagree": 1, "too_close_to_tell": 2}, "mean_difference": -0.714, "mean_absolute_difference_as_percent_of_the_mean_size": 4.6, "mean_absolute_difference_in_changes_between_members_as_percent_of_their_mean_size": 41.6}, "HSE06 against r²SCAN+rVV10": {"on_each_member's_sign": {"agree": 7, "disagree": 0}, "on_each_pair's_order": {"agree": 17, "disagree": 0, "too_close_to_tell": 4}, "mean_difference": -3.17, "mean_absolute_difference_as_percent_of_the_mean_size": 4.9, "mean_absolute_difference_in_changes_between_members_as_percent_of_their_mean_size": 20.8}}}, {"quantity": "the polarisation that reverses by the layered hexagonal structure, in μC/cm²", "methods_and_checks": ["DFT, from structures that the learned potential PET-MAD proposed. Each semilocal functional has its own relaxations, and any other method is a single point on those of r²SCAN+rVV10. A film is a bulk cell, strained from its own composition's stress-free wurtzite phase. The nearest checks against measurements follow, for r²SCAN+rVV10. The polarisation, against the remanent one of AlScN, AlBN, AlYN, AlGdN, GaScN and ZnMgO films: 7% off on 15 values (mark 10%); the changes are 37% off; 6 of 6 go the right way. This met our marks."], "members": [{"member": "-3%", "r²SCAN+rVV10": 132.7, "r²SCAN": 132.6, "PBEsol": 132.1, "LDA": 133.9}, {"member": "-2%", "r²SCAN+rVV10": 127.4, "r²SCAN": 127.5, "PBEsol": 126.7, "LDA": 128.3}, {"member": "-1%", "r²SCAN+rVV10": 122.1, "r²SCAN": 122.2, "PBEsol": 121.1, "LDA": 122.5}, {"member": "0%", "r²SCAN+rVV10": 116.6, "r²SCAN": 116.9, "PBEsol": 115.4, "LDA": 116.5}, {"member": "1%", "r²SCAN+rVV10": 110.9, "r²SCAN": 111.4, "PBEsol": 109.3, "LDA": 110.0}, {"member": "2%", "r²SCAN+rVV10": 104.9, "r²SCAN": 105.7, "PBEsol": 102.6, "LDA": 103.0}, {"member": "3%", "r²SCAN+rVV10": 98.3, "r²SCAN": 99.5, "PBEsol": 94.8, "LDA": 94.3}], "agreement": {"margin": 0.3, "all methods": {"on_each_member's_sign": {"agree": 7, "disagree": 0}, "on_each_pair's_order": {"agree": 21, "disagree": 0}}, "r²SCAN against r²SCAN+rVV10": {"on_each_member's_sign": {"agree": 7, "disagree": 0}, "on_each_pair's_order": {"agree": 21, "disagree": 0}, "mean_difference": 0.414, "mean_absolute_difference_as_percent_of_the_mean_size": 0.4, "mean_absolute_difference_in_changes_between_members_as_percent_of_their_mean_size": 3.6}, "PBEsol against r²SCAN+rVV10": {"on_each_member's_sign": {"agree": 7, "disagree": 0}, "on_each_pair's_order": {"agree": 21, "disagree": 0}, "mean_difference": -1.56, "mean_absolute_difference_as_percent_of_the_mean_size": 1.3, "mean_absolute_difference_in_changes_between_members_as_percent_of_their_mean_size": 7.8}, "LDA against r²SCAN+rVV10": {"on_each_member's_sign": {"agree": 7, "disagree": 0}, "on_each_pair's_order": {"agree": 21, "disagree": 0}, "mean_difference": -0.629, "mean_absolute_difference_as_percent_of_the_mean_size": 1.2, "mean_absolute_difference_in_changes_between_members_as_percent_of_their_mean_size": 14.1}}}]}